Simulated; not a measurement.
{"formula": "TiCu3Zn9", "space_group": "C2/m", "property": "magnetic ground state among collinear orders", "method": {"name": "r²SCAN", "program": "dft", "known_error": "On metals with no moment on V to Ni or in an f shell in our tests, it told rightly whether a magnet has a net moment or is an antiferromagnet in 4 of 7, gave moments to 7 of 18 that have no magnetic order, and made weak magnets' moments several times too large. Its competing phases and elements may have used any of our builds. Put on one zero, their energies agreed within 0.13 meV per atom in nine of ten, but about one magnetic run in fifty ended in another state."}, "notes": ["The moments are spins alone, and a site's is that within a sphere whose radius is about 0.4 of its atom's shortest bond."], "caution": "Some of these results are doubtful; see the notes after them.", "values": {"magnetic_order": "antiferromagnetic", "kind_of_order_is_decided_in_this_method": true, "net_moment_μB_per_formula_unit": 0.0, "site_moments_μB": {"Ti": [0.82, -0.82]}, "list_of_orders": [{"order": "the ground state's order (spins opposed in all of the Ti–Ti pairs at 4.88 Å, half at 6.49 Å and half at 6.52 Å)", "energy_meV_per_magnetic_atom": -16.3}, {"order": "spins opposed in none of the Ti–Ti pairs at 4.88 Å, all at 6.49 Å and none at 6.52 Å", "energy_meV_per_magnetic_atom": -13.7}, {"order": "spins opposed in none of the Ti–Ti pairs at 4.88 Å, none at 6.49 Å and all at 6.52 Å", "energy_meV_per_magnetic_atom": -10.9}, {"order": "spins opposed in none of the Ti–Ti pairs at 4.88 Å, all at 6.49 Å and all at 6.52 Å (0.4 μB on Ti)", "energy_meV_per_magnetic_atom": -2.6}, {"order": "no moments", "energy_meV_per_magnetic_atom": 0}]}, "structure": {"cell": {"a": 4.892, "b": 12.052, "c": 6.509, "beta": 112.03}, "sites": [["Ti", "2a", 0, 0, 0], ["Cu", "2c", 0, 0, 0.5], ["Cu", "4e", 0.25, 0.25, 0], ["Zn", "2d", 0, 0.5, 0.5], ["Zn", "8j", 0.1079, 0.3935, 0.2095], ["Zn", "8j", 0.1639, 0.1736, 0.3398]], "relaxed_in": "r²SCAN", "starting_structure": "a calculated one from the Alexandria database"}, "ground_state": {"method": "r²SCAN", "program": "dft", "energy_above_hull_meV_per_atom": 33}, "notes_on_the_results": {"notes": ["By their coarse meshes of k-points, the list's energies can be several meV off.", "Spins are opposed in all of the Ti–Ti pairs at 4.89 Å and in half at 6.51 Å. The spins form alternating (1 1 −1) layers, 4.2 Å apart. Only some starts reach its moments, and DFT often gives such a metal moments that the real one lacks, so this one's may not be real.", "This is the lowest state found from nine collinear starts. The list's distances and energies, per Ti, are from rougher runs with fewer k-points, on the structure relaxed from parallel spins. With the two compared states relaxed and with the full k-points, this state lies 12.0 meV per Ti below the state without moments. The list leaves out further states, from −2.3 up."]}}